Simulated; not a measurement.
{"formula": "RbLaTa2O7", "space_group": "P4/mmm", "property": "refractive index and optical absorption", "method": {"name": "r²SCAN by independent particles, moved to HSE06's gap, without excitons, local fields, phonons or spin–orbit coupling", "program": "dft", "known_error": "In our tests on 54 crystals with direct gaps over 1.2 eV, it missed the refractive index measured below the gap by 3% on average, while Abbe numbers were about a quarter too high, and absorption near the edge was often only half the measured."}, "notes": ["r²SCAN misplaces the f levels of La, so the transitions from or to them are unreliable.", "The onsets share the error of HSE06's gap. In our tests on 25 oxides of early transition metals to which it gave 2 to 4 eV, HSE06 missed the measured gap, mostly an edge of absorption, by 0.4 eV on average, and was usually too wide.", "The remaining notes are on the crystal's structure and ground state.", "The gap in r²SCAN is typically 20 to 30% too narrow, by our tests."], "caution": "Some of these results are doubtful; see the notes after them.", "values": {"refractive_index_at_long_wavelengths": 1.94, "electronic_permittivity": 3.78, "refractive_index_at_589_nm": 1.98, "refractive_index_at_589_nm_by_polarisation": {"across c": 1.96, "along c": 2.01}, "birefringence_at_long_wavelengths": 0.047, "birefringence_at_589_nm": 0.044, "abbe_number": 37, "onset_of_direct_absorption_at_1_per_μm_eV": 4.97, "onset_above_band_gap_eV": 1.11, "onset_of_direct_absorption_at_10_per_μm_eV": 5.8, "direct_absorption_at_589_nm_per_μm": 0, "efficiency_of_an_ideal_solar_cell_0.5_μm_thick_by_direct_absorption_percent": 0.0}, "structure": {"cell": {"a": 3.876, "c": 11.238}, "sites": [["Rb", "1a", 0, 0, 0], ["La", "1b", 0, 0, 0.5], ["Ta", "2h", 0.5, 0.5, 0.2961], ["O", "1d", 0.5, 0.5, 0.5], ["O", "2h", 0.5, 0.5, 0.1375], ["O", "4i", 0, 0.5, 0.3345]], "relaxed_in": "r²SCAN", "starting_structure": "a calculated one from the Materials Project"}, "measured": ["The measured optical gap is about 3.88 eV, at an unstated temperature, from a Tauc plot, on a powder, taken here to be of the form with space group P4/mmm (Pavel et al., Materials, 2024).", "A measured optical gap includes the effect of vibrations, which usually narrow it, by as much as 1 eV in the widest gaps. The exciton's binding lowers it too, and only some calculations include that. It can lie above a calculated one where the gap is indirect or forbidden, or where it is read from a Tauc plot, which depends on the kind of transition that is assumed."], "ground_state": {"method": "r²SCAN", "program": "dft", "energy_above_hull_meV_per_atom": 14, "magnetic_order": "none"}, "notes_on_the_results": {"notes": ["Every transition is moved up by 1.07 eV, which makes the least direct gap 4.07 eV, as in HSE06. The band gap in HSE06 is 3.86 eV, and without phonons nothing is absorbed between the two.", "The transition across r²SCAN's least direct gap, at Γ, is forbidden or nearly so: its Kane energy 2|p|²/m is under 0.01 eV. The first transition at that point whose mean Kane energy is 1 eV or more lies 0.92 eV higher.", "Direct absorption that is under 1 per μm, but can still matter in a thick piece, begins at the least direct gap of 4.07 eV.", "Some polarisation reaches 1 per μm at 4.96 eV, and at 5.89 eV all of them do, a spread of 0.93 eV. By axis, it is first reached at 4.96 eV across c and 5.89 eV along c.", "Up to 11 eV, the mean ε₂, smoothed, has peaks of 4.1 at 7.1 eV, 7.0 at 8.2 eV, 4.2 at 9.4 eV and 4.6 at 10.4 eV.", "Spin–orbit coupling, which is left out, narrows the least direct gap by 0.06 eV, and may move the onsets by as much."]}, "run_times": {"this_property": ["HSE06 single point with band energies (11 atoms, 50 k-points, bands at 5 k-points): 14 s on 16 vCPUs (AMD EPYC).", "r²SCAN single point with independent-particle optics, 2 runs (11 atoms, 100 k-points): 11 s (1 k-point for the optics, 41 empty bands) and 2.2 min (58 empty bands) on 4 vCPUs (AMD EPYC).", "Together these used 13 vCPU-minutes."]}}